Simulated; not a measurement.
{"formula": "ZrMn12", "space_group": "C2", "property": "magnetic moments under pressure", "method": {"name": "r²SCAN, from cells of slightly less and more volume with the shape and atoms relaxed, at 0 K", "program": "dft", "known_error": "In our tests of r²SCAN on three strongly magnetic metals, the net moment's fall with pressure was within 12% of the measured one in two of them, but three times too small in YFe₂, and in 29 crystals whose d ln m/d ln V was 1 or more, another meta-GGA found no magnetic order in half, and typically differed by a factor of two in the rest."}, "notes": ["r²SCAN can give V, Cr or Mn moments that are too large, or that the real metal lacks, and may then make it far too soft. In one test, on ten metals in which a third or more of the atoms were of those elements and had at least 1 μB, three bulk moduli were 24 to 43% below the measured ones, and the rest within 18%.", "The remaining notes are on the crystal's structure and ground state.", "A non-collinear magnetic order, of which none was calculated, may be lower.", "r²SCAN can give a metal moments that are too large, or that the real one lacks, and can choose the wrong order.", "r²SCAN's large moments on Mn made several metals' volumes over 5% too large in our tests."], "values": {"log_moment_slope_with_log_volume": 0.93, "hydrostatic_bulk_modulus_GPa": 67.3}, "structure": {"cell": {"a": 12.445, "b": 4.936, "c": 8.86, "beta": 134.36}, "sites": [["Zr", "2a", 0, 0, 0], ["Mn", "4c", 0.0009, 0.5045, 0.2075], ["Mn", "4c", 0.0026, 0.0069, 0.3569], ["Mn", "4c", 0.1437, 0.5343, 0.6441], ["Mn", "4c", 0.2166, 0.5416, 0.2182], ["Mn", "4c", 0.2443, 0.8222, 0.9982], ["Mn", "4c", 0.2464, 0.7781, 0.4968]], "relaxed_in": "r²SCAN", "starting_structure": "a calculated one, made by putting other elements into a structure from the Materials Project or the Crystallography Open Database and relaxing it with the learned potential PET-OMat"}, "ground_state": {"method": "r²SCAN", "program": "dft", "energy_above_hull_meV_per_atom": 52, "magnetic_order": "antiferromagnetic"}, "notes_on_the_results": {"notes": ["With 2% less and more volume (steps of 0.02 in ln V), and the shape and atoms relaxed, in the same magnetic order, the pressure changes by +1.38 and −1.31 GPa, which is a bulk modulus of 67.3 GPa. Each 1% of volume changes a by 0.30%, b by 0.38% and c by 0.31%, and the angles too.", "The integral of the spin density's size, which is 3.46 μB per atom, changes by −1.91% when squeezed and by +1.81% when stretched, so d ln m/d ln V is 0.93.", "The remaining notes are on the crystal's structure and ground state.", "The crystal's relaxation began in space group I4/mmm with 13 atoms in the primitive cell, and didn't keep that symmetry."]}, "run_times": {"this_property": ["r²SCAN relaxation in a fixed cell, 7 runs (13 atoms, 500 k-points, spin-polarised): from 3.2 min (4 steps) to 5.2 min (7 steps) on 16 vCPUs (AMD EPYC), summing to 29 min."]}}